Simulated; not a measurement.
{"formula": "ZnVO3", "space_group": "P-1", "property": "surface energy and band edges", "of": {"face": "(0 1 1)", "termination": "Zn, with Zn at 0.08 Å and O at 0.72 Å beneath it as cut"}, "method": {"name": "r²SCAN on a slab", "program": "dft"}, "notes": ["The slab is bare and stoichiometric. A learned potential (PET-OMat) chose its cut and starting positions, from which r²SCAN relaxed it.", "The remaining notes are on the crystal's structure and ground state.", "r²SCAN can choose the wrong magnetic order, or give one to a crystal that really has none."], "caution": "Some of these results are doubtful; see the notes after them.", "values": {"surface_energy_J_per_m2": null, "ionisation_energy_eV": null, "electron_affinity_eV": null}, "structure": {"cell": {"a": 5.143, "b": 6.088, "c": 6.829, "alpha": 82.7, "beta": 86.11, "gamma": 87.03}, "sites": [["Zn", "2i", 0.2058, 0.1493, 0.2609], ["Zn", "2i", 0.2873, 0.6435, 0.9292], ["V", "2i", 0.2371, 0.2127, 0.7679], ["V", "2i", 0.2552, 0.6157, 0.4151], ["O", "2i", 0.0717, 0.6197, 0.1754], ["O", "2i", 0.1051, 0.2991, 0.4917], ["O", "2i", 0.1433, 0.9433, 0.8013], ["O", "2i", 0.3651, 0.2677, 0.0102], ["O", "2i", 0.3967, 0.8696, 0.3484], ["O", "2i", 0.4088, 0.5276, 0.6716]], "relaxed_in": "r²SCAN", "starting_structure": "a calculated one from the Alexandria database", "slab": {"atoms": 120, "thickness_A": 14.4, "surface_cell": {"a": 9.9, "b": 10.05, "gamma": 118.0}}}, "ground_state": {"method": "r²SCAN", "program": "dft", "energy_above_hull_meV_per_atom": 21, "magnetic_order": "ferromagnetic"}, "notes_on_the_results": {"notes": ["More than 3.5 Å below the face, neighbouring atoms move 0.6 Å against each other as the slab relaxes, so it may no longer be a piece of this crystal. So its figures are unreliable, and none is given as a value.", "The cut breaks 13.6 Zn–O (1.95 to 2.31 Å) bonds per nm², besides 4.5 Zn–O (2.70 Å) contacts, for the two new faces together.", "In r²SCAN+U (U = 1 eV on V) the crystal has a gap of 0.42 eV. Here it's relaxed and cut without the U, which our slabs keep only for closed shells, or for magnets with a clear gap. The slab's d or f electrons may still have settled in other orbitals than the crystal's, which isn't checked directly.", "The remaining notes are on the crystal's structure and ground state.", "The crystal's relaxation began in space group C2/c with 20 atoms in the primitive cell, and didn't keep that symmetry.", "Another structure of this formula, one built by analogy with a form of MgVO₃, in space group Cmcm, lies 15 meV per atom below the crystal.", "Without a U, the gap in r²SCAN of a compound with moments on an open d shell can be several times too narrow."], "on_the_method": {"known_error": "None applies, since it gives no value."}}, "run_times": {"this_property": ["The learned potential PET-OMat, first guess at the structure, which DFT may not use (40 atoms): 13 s on 4 vCPUs (AMD EPYC).", "The learned potential PET-OMat, screening and relaxations of candidate slabs, 5 runs: from 10 s (at most 96 atoms) to 11 min (at most 200 atoms, 10 faces) on 16 vCPUs (AMD EPYC), summing to 22 min.", "r²SCAN relaxation in a fixed cell, 5 runs (spin-polarised, cell with vacuum): from 2.1 min (80 atoms, 9 k-points, 8 steps) to 26 min (240 atoms, 6 k-points, 15 steps) on 16 vCPUs (AMD EPYC), summing to 44 min.", "r²SCAN relaxation in a fixed cell (240 atoms, 12 k-points, spin-polarised, cell with vacuum, 8 steps): 14 min on 32 vCPUs (AMD EPYC).", "r²SCAN single point, 9 runs (spin-polarised): from 26 s (80 atoms, 4 k-points, cell with vacuum) to 3.4 min (40 atoms, 576 k-points) on 16 vCPUs, summing to 13 min.", "r²SCAN single point (240 atoms, 24 k-points, spin-polarised, cell with vacuum): 8.6 min on 32 vCPUs (Intel Xeon).", "r²SCAN single point with band energies (240 atoms, 24 k-points, bands at 14 k-points, spin-polarised, cell with vacuum): 19 min on 32 vCPUs (Intel Xeon).", "r²SCAN single point with band energies, 3 runs (spin-polarised): from 8 s (20 atoms, 36 k-points, bands at 1 k-point) to 4.3 min (120 atoms, 16 k-points, bands at 20 k-points, cell with vacuum) on 16 vCPUs (AMD EPYC), summing to 4.7 min.", "HSE06 single point with band energies (20 atoms, 36 k-points, bands at 5 k-points, spin-polarised): 62 s on 16 vCPUs (AMD EPYC).", "HSE06 single point (80 atoms, 4 k-points, spin-polarised, cell with vacuum): 4.8 min on 16 vCPUs (AMD EPYC).", "Together these used 46 vCPU-hours.", "These runs were for 3 cuts of its faces together."]}}